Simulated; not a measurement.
{"formula": "MgWTe3O12", "space_group": "P2", "property": "electronic permittivity and Born charges", "method": {"name": "HSE06 perturbation theory, with the ions held, on the structure from r²SCAN", "program": "dft", "known_error": "In our tests of HSE06 on 19 crystals without moments, the electronic permittivity was typically 2% from the measured one, and at worst 35% too low."}, "notes": ["The indices and the reflectance, at normal incidence, hold well below the gap and above the vibrations, and the polarisability is by Clausius and Mossotti's relation. A single permittivity is a mean over directions, and the single index and the reflectance follow from the mean electronic permittivity. The principal indices are listed lowest first, and the birefringence is their spread.", "Tensors have x along a and y in the plane of a and b, and a Born tensor is that of the atom at its site's listed position, with a row for each direction of the field. An element's sites are numbered in the structure's order.", "The values leave out spin–orbit coupling.", "The remaining notes are on the crystal's structure and ground state.", "The gap in r²SCAN is typically 20 to 30% too narrow, by our tests."], "caution": "Some of these results are doubtful; see the notes after them.", "values": {"electronic_permittivity": 4.14, "refractive_index": 2.04, "principal_refractive_indices": [1.866, 2.04, 2.188], "birefringence": 0.322, "reflectance_below_the_gap": 0.116, "electronic_polarisability_Å3_per_formula_unit": 28.2, "electronic_permittivity_tensor": [[3.51, 0, -0.2], [0, 4.16, 0], [-0.2, 0, 4.76]], "born_charges_e": [{"site": "Mg", "mean": 2.28, "tensor": [[2.25, 0, 0.07], [0, 2.32, 0], [-0.04, 0, 2.28]]}, {"site": "W", "mean": 7.61, "tensor": [[6.17, 0, -1.95], [0, 7.49, 0], [-0.64, 0, 9.19]]}, {"site": "Te1", "mean": 5.97, "tensor": [[5.23, 0, 0.6], [0, 7.06, 0], [-0.19, 0, 5.62]]}, {"site": "Te2", "mean": 5.21, "tensor": [[3.8, 0, 0.67], [0, 6.02, 0], [-0.1, 0, 5.81]]}, {"site": "Te3", "mean": 5.36, "tensor": [[4.13, 0, -0.64], [0, 4.42, 0], [-1.02, 0, 7.53]]}, {"site": "O1", "mean": -1.76, "tensor": [[-1.08, -0.07, 0], [-0.09, -1.91, -0.8], [0.05, -0.73, -2.28]]}, {"site": "O2", "mean": -2.06, "tensor": [[-2.24, 1.3, 0], [1.18, -2.44, 0], [0.73, -0.34, -1.5]]}, {"site": "O3", "mean": -1.98, "tensor": [[-1.3, -0.13, 0.25], [-0.04, -2.17, 0.69], [0.09, 0.71, -2.47]]}, {"site": "O4", "mean": -2.67, "tensor": [[-3.24, -2.23, 0.37], [-2.29, -3.54, 0.46], [0.31, 0.28, -1.22]]}, {"site": "O5", "mean": -2.4, "tensor": [[-1.77, 0.69, -0.15], [0.73, -1.92, -0.75], [-0.03, -1.77, -3.5]]}, {"site": "O6", "mean": -2.35, "tensor": [[-1.15, -0.46, 0.15], [-0.1, -1.68, 1.04], [-0.15, 1.69, -4.24]]}]}, "structure": {"cell": {"a": 5.155, "b": 8.634, "c": 5.193, "beta": 92.36}, "sites": [["Mg", "1a", 0, -0.0049, 0], ["W", "1c", 0.5, 0.6981, 0], ["Te", "1a", 0, 0.3967, 0], ["Te", "1b", 0, 0.2139, 0.5], ["Te", "1d", 0.5, 0.8968, 0.5], ["O", "2e", 0.1889, 0.3797, 0.6889], ["O", "2e", 0.1889, 0.0603, 0.6823], ["O", "2e", 0.2059, 0.2313, 0.1878], ["O", "2e", 0.2538, 0.5462, 0.1042], ["O", "2e", 0.2803, 0.8558, 0.1512], ["O", "2e", 0.3141, 0.731, 0.6826]], "relaxed_in": "r²SCAN", "starting_structure": "a calculated one from the Materials Project"}, "ground_state": {"method": "r²SCAN", "program": "dft", "energy_above_hull_meV_per_atom": 123, "magnetic_order": "none"}, "notes_on_the_results": {"notes": ["The structure's stability wasn't tested in HSE06. In r²SCAN a vibration at Γ is imaginary, at 145i cm⁻¹.", "The remaining notes are on the crystal's structure and ground state.", "Another structure of this formula, one from the Materials Project in space group P2 too but with its atoms arranged differently, lies 11 meV per atom below the crystal."]}, "run_times": {"this_property": ["HSE06 single point (17 atoms, 18 k-points): 30 s on 16 vCPUs (Intel Xeon).", "HSE06 DFPT permittivity and Born charges with their ground state (17 atoms, 18 k-points, further k-points of its own for the field's response): 89 s on 16 vCPUs (Intel Xeon).", "Together these used 32 vCPU-minutes."]}}